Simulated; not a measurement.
{"formula": "AsP3", "space_group": "Cm", "property": "dielectric response", "method": {"name": "r²SCAN perturbation theory for the field, and r²SCAN+rVV10 finite displacements for the vibrations, at 0 K", "program": "dft", "known_error": "In our tests against measurements, in r²SCAN, electronic permittivities of main-group and closed-shell compounds were typically 4% too high (65 crystals), and static ones under 20 were 4% off (85, mostly measured at room temperature)."}, "notes": ["The indices and the reflectance, at normal incidence, hold well below the gap and above the vibrations, and the polarisability is by Clausius and Mossotti's relation. A single permittivity is a mean over directions, and the single index and the reflectance follow from the mean electronic permittivity. The principal indices are listed lowest first, and the birefringence is their spread.", "Tensors have x along a and y in the plane of a and b, and a Born tensor is that of the atom at its site's listed position, with a row for each direction of the field. An element's sites are numbered in the structure's order.", "The listed frequencies are harmonic, at Γ and transverse, with each degenerate set given once. Stability away from Γ wasn't calculated.", "The static permittivity is for a cell that keeps its shape, so it leaves out any part from a piezoelectric strain."], "caution": "Some of these results are doubtful; see the notes after them.", "structure": {"cell": {"a": 10.968, "b": 3.35, "c": 5.804, "beta": 121.92}, "sites": [["As", "2a", 0, 0, 0], ["P", "2a", 0.1423, 0, 0.8021], ["P", "2a", 0.5143, 0, 0.5098], ["P", "2a", 0.6437, 0, 0.3128]], "relaxed_in": "r²SCAN+rVV10", "starting_structure": "a calculated one from the Alexandria database"}, "values": {"static_permittivity": 9.32, "electronic_permittivity": 9.29, "ionic_permittivity": 0.03, "refractive_index": 3.05, "principal_refractive_indices": [2.397, 3.324, 3.328], "birefringence": 0.931, "reflectance_below_the_gap": 0.256, "electronic_polarisability_Å3_per_formula_unit": 15.9, "static_permittivity_tensor": [[7.24, 0, -2.38], [0, 11.1, 0], [-2.38, 0, 9.62]], "electronic_permittivity_tensor": [[7.21, 0, -2.37], [0, 11.1, 0], [-2.37, 0, 9.58]], "born_charges_e": [{"site": "As", "mean": 0.36, "tensor": [[0.3, 0, -0.03], [0, 0.43, 0], [-0.03, 0, 0.34]]}, {"site": "P1", "mean": -0.11, "tensor": [[-0.13, 0, 0.2], [0, -0.06, 0], [0.03, 0, -0.15]]}, {"site": "P2", "mean": -0.02, "tensor": [[-0.09, 0, -0.11], [0, 0.01, 0], [-0.09, 0, 0.03]]}, {"site": "P3", "mean": -0.22, "tensor": [[-0.08, 0, -0.07], [0, -0.38, 0], [0.09, 0, -0.22]]}], "infrared_active_frequencies_cm-1": [115, 121, 163, 333, 335, 393, 409, 442, 501], "permittivity_that_each_adds": [0.01, 0.0, 0.0, 0.01, 0.0, 0.0, 0.0, 0.0, 0.0], "other_optical_frequencies_cm-1": [], "highest_polar_longitudinal_frequency_cm-1": 501}, "ground_state": {"method": "r²SCAN+rVV10", "program": "dft", "energy_above_hull_meV_per_atom": 61, "magnetic_order": "none"}, "notes_on_the_results": {"notes": ["Light that passes straight through the layers has indices of 3.324 and 3.328, which differ by 0.005. The least direct gap is only 0.33 eV in r²SCAN+rVV10, whose gaps are usually too narrow, so the electronic permittivity and the figures that grow with it may be too large. In our tests r²SCAN's ε∞ was 7% above measurement in GaAs, but 29% in Cu₂O, whose band edge has d states.", "For a field straight across the layers the static permittivity is 5.77.", "The lowest optical vibration's kinetic energy is 72% P and 28% As, and the highest one's 96% P.", "With so narrow a gap the electronic permittivity can be far off.", "The remaining notes are on the crystal's structure and ground state.", "In r²SCAN+rVV10, a gap as narrow as this crystal's is often half the real one, or less."]}, "run_times": {"this_property": ["r²SCAN+rVV10 finite-difference Γ-point phonons with their ground state (4 atoms, 432 k-points): 37 s on 16 vCPUs (AMD EPYC).", "r²SCAN DFPT permittivity and Born charges with their ground state (4 atoms, 432 k-points, further k-points of its own for the field's response): 38 s on 16 vCPUs (AMD EPYC).", "Together these used 20 vCPU-minutes."]}}